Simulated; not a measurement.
{"formula": "Cs2PrNdS4", "space_group": "P2/m", "property": "band gap", "method": {"name": "HSE06, without phonons or spin–orbit coupling", "program": "our DFT code", "known_error": "In our tests on six semiconductors with 4f electrons in the core, HSE06's gap was narrower than the measured one, mostly an edge of absorption, by 0.35 eV on average and by up to 0.6."}, "notes": ["Real 4f levels can lie within the gap, and absorb light below it.", "Coordinates of k are in the reciprocal axes of the conventional cell.", "The remaining notes are on the crystal's structure and ground state.", "Pr and Nd are calculated as trivalent, with their 4f electrons held in the core, so those moments and levels are left out. Their PAW files are pslibrary's, regenerated with an added f projector that was set by agreement with VASP."], "values": {"band_gap_eV": 3.0, "gap_type": "direct", "valence_top_at": "Γ", "conduction_bottom_at": "Γ", "least_direct_gap_eV": 3.0}, "structure": {"cell": {"a": 7.316, "b": 4.224, "c": 8.423, "beta": 106.83}, "sites": [["Cs", "1a", 0, 0, 0], ["Cs", "1e", 0.5, 0.5, 0], ["Pr", "1f", 0, 0.5, 0.5], ["Nd", "1g", 0.5, 0, 0.5], ["S", "2m", 0.2317, 0, 0.6897], ["S", "2n", 0.2722, 0.5, 0.311]], "relaxed_in": "r²SCAN+rVV10", "starting_structure": "a calculated one from the Alexandria database"}, "ground_state": {"method": "r²SCAN+rVV10", "program": "our DFT code", "energy_above_hull_meV_per_atom": 3, "band_gap_eV": 2.4, "magnetic_order_without_4f_moments": "none"}, "notes_on_the_results": {"notes": ["The conduction bands are as low at the zone-boundary point k = (0.5, 0.5, −0.5), to within 0.01 eV."]}, "run_times": {"this_property": ["Our DFT code, HSE06 single point with band energies (8 atoms, 48 k-points, bands at 5 k-points): 2.4 min on 16 vCPUs (Intel Xeon)."]}}